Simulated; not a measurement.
{"formula": "Na2CdIrCl8", "space_group": "P2/m", "property": "altermagnetism and spin splitting", "method": {"name": "r²SCAN+rVV10", "program": "dft", "known_error": "Its classing of a given order agreed with a second analysis for all 137 antiferromagnets in our tests, so it is as sure as the calculated order and structure."}, "notes": ["These values belong to the calculated collinear order, which may well not be the real one, and another order would have others.", "The values leave out spin–orbit coupling.", "The remaining notes are on the crystal's structure and ground state.", "Without a U, the gap in r²SCAN+rVV10 of a compound with moments on an open d shell can be several times too narrow.", "The magnetic orders were compared without spin–orbit coupling, which is strong on Ir, and can change which is lowest.", "r²SCAN+rVV10 can choose the wrong magnetic order, or give one to a crystal that really has none."], "structure": {"cell": {"a": 5.864, "b": 7.9, "c": 6.194, "beta": 92.51}, "sites": [["Na", "2i", 0, 0.2512, 0], ["Cd", "1g", 0.5, 0, 0.5], ["Ir", "1h", 0.5, 0.5, 0.5], ["Cl", "2m", 0.2445, 0, 0.1757], ["Cl", "2n", 0.2793, 0.5, 0.1819], ["Cl", "4o", 0.2724, 0.2869, 0.6391]], "relaxed_in": "r²SCAN+rVV10", "starting_structure": "a calculated one from the Alexandria database"}, "values": {"is_altermagnet": false, "largest_spin_moment_within_a_sphere_μB": 0.48}, "ground_state": {"method": "r²SCAN+rVV10", "program": "dft", "energy_above_hull_meV_per_atom": 56, "magnetic_order": "antiferromagnetic"}, "notes_on_the_results": {"notes": ["In the calculated order, spins are opposed in all of the Ir–Ir pairs at 5.86 Å and in all at 6.19 Å. The real crystal's pattern can be another.", "It isn't an altermagnet, since a translation takes one spin's atoms to the other's, which makes the two spins' bands the same at every k-point. None of the orders that were searched is one."]}}